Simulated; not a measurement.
{"formula": "Mg2Sc3TiS8", "space_group": "R-3m", "property": "relaxed structure and formation energy", "method": {"name": "r²SCAN", "program": "dft", "known_error": "On compounds other than oxides and halides in our tests, it missed measured formation enthalpies by 0.06 eV per atom and volumes by 1.6% on average. Its competing phases and elements may have used any of our builds. Put on one zero, their energies agreed within 0.13 meV per atom in nine of ten, but about one magnetic run in fifty ended in another state."}, "notes": ["A learned potential took the relaxation's first steps, and DFT finished it. No distortion of lower symmetry was looked for, except any that an order of spins or orbitals brings, so the crystal may be unstable against one.", "The hull is built from a list of measured and predicted phases of these elements, in the same method. Most of those were relaxed by a learned potential and then loosely by DFT, which in a few left the potential's cell as it was.", "In our tests the cohesive energies of 22 transition metals missed by 0.4 eV per atom on average, and a compound carries its elements' errors in proportion.", "A label such as S1 counts that element's sites, in the structure's order.", "Our list of phases has no other structure of this formula, so none was compared.", "The relaxed crystal is itself among the listed phases, one from the Materials Project.", "r²SCAN can choose the wrong magnetic order, or give one to a crystal that really has none."], "caution": "Some of these results are doubtful; see the notes after them.", "structure": {"cell": {"a": 7.519, "c": 18.199}, "sites": [["Mg", "6c", 0, 0, 0.3752], ["Sc", "9d", 0.5, 0, 0.5], ["Ti", "3a", 0, 0, 0], ["S", "6c", 0, 0, 0.242], ["S", "18h", 0.1547, 0.8453, 0.0833]], "relaxed_in": "r²SCAN", "before_relaxation": {"source": "a calculated one from the Materials Project", "space_group": "R-3m", "cell": {"a": 7.539, "c": 18.199}, "sites": [["Mg", "6c", 0, 0, 0.3753], ["Sc", "9d", 0.5, 0, 0.5], ["Ti", "3a", 0, 0, 0], ["S", "6c", 0, 0, 0.2418], ["S", "18h", 0.154, 0.846, 0.0828]]}}, "values": {"formation_energy_eV_per_atom": -1.937, "energy_above_hull_meV_per_atom": 23, "cohesive_energy_eV_per_atom": 5.07, "band_gap_eV": 0.17, "gap_is_direct": false, "least_direct_gap_eV": 0.57, "density_g_per_cm3": 2.73, "volume_Å3_per_atom": 21.22, "magnetic_order": "ferromagnetic", "kind_of_order_is_decided_in_this_method": false, "net_moment_μB_per_formula_unit": 1.0, "dimensions_of_bonding": 3, "is_polar": false, "nearest_neighbours_Å": {"Mg–S": 2.42, "Ti–S": 2.52, "Sc–S": 2.57}, "neighbours": {"Mg": "4 S (1 at 2.42 and 3 at 2.45 Å) [MgS₄ tetrahedron]", "Sc": "6 S (2 at 2.57 and 4 at 2.59 Å) [ScS₆ octahedron, angles 85 to 95°]", "Ti": "6 S at 2.52 Å [TiS₆ octahedron]", "S1": "1 Mg at 2.42 Å and 3 Sc at 2.57 Å", "S2": "1 Mg at 2.45 Å, 1 Ti at 2.52 Å and 2 Sc at 2.59 Å"}, "shortest_distances_of_other_pairs_Å": {"Sc–Ti": 3.73, "Sc–Sc": 3.76}, "lowest_mixture_of_other_formulas": [{"formula": "MgSc2S4", "space_group": "Fd-3m", "share_of_atoms": 0.75, "formation_energy_eV_per_atom": -2.062, "structure_is_from": "the Materials Project"}, {"formula": "Ti2S3", "space_group": "Cc", "share_of_atoms": 0.179, "formation_energy_eV_per_atom": -1.641, "structure_is_by_analogy": true}, {"formula": "MgS", "space_group": "Fm-3m", "share_of_atoms": 0.071, "formation_energy_eV_per_atom": -1.677, "structure_is_from": "the Materials Project"}], "energy_above_that_mixture_meV_per_atom": 23}, "notes_on_the_results": {"notes": ["Through its 4 S, Mg shares corners with 9 Sc and 3 Ti. Through its 6 S, Sc shares edges with 4 Sc and 2 Ti, and corners with 6 Mg. Through its 6 S, Ti shares edges with 6 Sc, and corners with 6 Mg.", "The formation energy is relative to hcp Mg, hcp Sc (ferromagnetic in r²SCAN, unlike the real metal; the moments lower that metal by about 40 meV per Sc atom), ω-Ti (lower in r²SCAN than its usual form) and orthorhombic S₈.", "The magnetic order is undecided, since the lowest states are too close to rank with confidence.", "The gap depends on the order: in r²SCAN and on the same k-points, another state, with opposed spins and no net moment, has a gap that is 0.11 eV wider.", "The band gap is indirect, from a point near k = (0.25, 0.46, 0.42) to Γ. Both edges of the gap belong to the majority spin. The least direct gap within one spin lies at Γ. Here k is in the reciprocal axes of the conventional cell.", "Calculated moments can open a gap as narrow as this crystal's in one that is really a metal, as r²SCAN's do in TaSe₂, though a real gap may also be wider."]}, "run_times": {"relaxation_and_ground_state": ["The learned potential PET-MAD, first guess at the structure, which DFT may not use (14 atoms): 11 s on 4 vCPUs (AMD EPYC).", "r²SCAN single point, 5 runs (14 atoms): from 8 s (4×4×4 k-mesh, light settings) to 18 s (128 k-points, spin-polarised) on 4 vCPUs (AMD EPYC), summing to 65 s.", "r²SCAN single point, 4 runs (28 atoms, spin-polarised): from 10 s (32 k-points, light settings) to 59 s (64 k-points) on 16 vCPUs (AMD EPYC), summing to 98 s.", "r²SCAN relaxation (14 atoms, 4×4×4 k-mesh, spin-polarised, 5 steps): 13 s on 16 vCPUs (AMD EPYC).", "r²SCAN single point with band energies, 3 runs (14 atoms, 128 k-points, spin-polarised): from 9 s (bands at 15 k-points) to 14 s (bands at 61 k-points) on 16 vCPUs (AMD EPYC), summing to 35 s.", "Together these used 44 vCPU-minutes."]}}